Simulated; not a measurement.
{"case": "Bi in place of Ge or Si at the interface of Ge on Si(001)", "method": "The results below are calculated by density functional theory, and not measured. Each follows the name of its functional. The learned potential PET-MAD relaxed 135 starting structures. From its lowest and displacements of the best, r²SCAN in our DFT code (PAW, 500 eV, Gaussian smearing of 0.1 eV) relaxed 20 to 0.02 eV/Å on a shifted 3×3 k-mesh, and gave the listed sites' values on 7×7. The cell keeps the clean superlattice's size. HSE06, also in our DFT code, ran on the whole cell at r²SCAN's structures. Its value is its difference from r²SCAN on 3×3, added to r²SCAN's. Taking that on 2×2 instead moves the energies and shifts that are given by up to 0.01 eV. Band edges are the bulk crystal's in the same functional, placed in the cell by the potential at its atoms. For the lower density, only each region's lowest site, and any undistorted rival of a distorted one, were relaxed again by r²SCAN in a wider cell, with spin where they had it and values on 4×4. The meshes leave a change of under about 0.03 eV between the densities unresolved. A site has spin only where a moment is given. Nothing has spin–orbit coupling.", "check_against_measurements": "Eight partition energies, of B, P and As between Si or Ge and SiGe and of Be and Zn at junctions on GaAs and InP, were compared with values worked out from measured concentrations, after scaling to the measured alloy where that differed. r²SCAN had the preferred side right in all eight and missed them by 0.05 eV (root mean square), and HSE06 by 0.07 eV, against 0.12 eV for guessing no preference. Arsenic was tested only against Ge, and the values on Si are means over two ordered alloys, of which that with 25% Ge gave P no preference. No measurement tested the segregation energies to the interface itself, the shifts, the offsets, any interstitial, any other dopant or host, or any other sort of junction.", "numerical_checks": "In 13 cases at such junctions, r²SCAN single points in VASP came within 0.02 eV of our DFT code's for one segregation energy each and any shift, and a finer k-mesh moved those by up to 0.02 eV. A longer search found no lower site for that energy. In eight more, with Li, Na, Cu, Br, Tl, Pb, Sc and Cd, r²SCAN in VASP came within 0.03 eV.", "limits": "This is one ordered interface at 0 K, with one dopant atom in each cell. It has no steps, dislocations, vacancies, clusters or second phases, which can dominate a real sample, and nothing tests whether so much of the dopant would dissolve.", "interface": "Calculated figures here are r²SCAN's, unless another method is named. The cell is a coherent (001) superlattice of 27 Å of Si and 29 Å of Ge, in the diamond structure, at r²SCAN's lattice constant of Si (a = 5.444 Å). The Ge is compressed by 4.1% in the plane. In r²SCAN the clean cell has a gap of only 0.17 eV on a k-mesh through Γ, so a small shift of the bands can move charge between the layers. The atoms and the period were relaxed in r²SCAN from the ideal lattice's sites. No intermixed or stepped interface was tried, and there are no dislocations.", "definitions": "The segregation energy is that of the cell with Bi on the lowest site found at the interface, less that with it on the lowest found in one side's interior, both in place of Ge or Si. It is negative where the dopant prefers the interface, which reaches from about 3.6 Å under the boundary to 2.9 Å over it. The boundary is the height at which Si, below, meets Ge. The energies in sites count from that lowest site at the interface. Every cell is neutral and has one dopant, so in an interior too the dopants form a sheet. Its carriers can pass to the other side, 1 to 2 nm away, so that reference isn't a bulk crystal's at a set Fermi level. The shift is the rise that the dopant gives to the bands of Ge against those of Si, from the electrostatic potential at each side's deep atoms, followed along its slope to the boundary. Only one of the cell's two interfaces is doped. An offset is the edge of Ge less that of Si. Bi was also tried as an interstitial, with DFT only where the potential put that near the lowest. Sites that replace different atoms are compared at the chemical potentials that the crystals Si and Ge set.", "dopant_density_in_1e14_per_cm2": 1.69, "segregation_energy_eV": {"from the interior of Si": {"r2SCAN": 0.02, "HSE06": 0.02}, "from the interior of Ge": {"r2SCAN": -0.09, "HSE06": -0.07}}, "band_offset_shift_eV": {"r2SCAN": null, "HSE06": null}, "lowest_site_at_the_interface": {"relaxed_in": "r2SCAN", "place": "the third atomic layer of Si", "sort": "in place of Si", "height_over_the_boundary_A": -3.4, "neighbours": "4 Si at 2.64 Å", "replaces_atom": 69}, "partition_energy_eV": {"inside Ge less inside Si": {"r2SCAN": 0.11, "HSE06": 0.09}}, "band_offsets_eV": {"r2SCAN": {"clean": {"valence": 0.81, "conduction": 0.32}}, "HSE06": {"clean": {"valence": 0.87, "conduction": 0.27}}}, "at_a_lower_density_in_r2SCAN": {"dopant_density_in_1e14_per_cm2": 0.84, "segregation_energy_eV": {"from the interior of Si": 0.03, "from the interior of Ge": -0.09}, "band_offset_shift_eV": null, "neighbours_at_the_interface": "4 Si at 2.64 Å"}, "sites": [{"relaxed_in": "r2SCAN", "place": "the interior of Si", "sort": "in place of Si", "height_over_the_boundary_A": -14.3, "neighbours": "4 Si at 2.63 to 2.64 Å", "replaces_atom": 37, "counts_as_the_interface": false, "energy_eV": {"r2SCAN": -0.02, "HSE06": -0.02}}, {"relaxed_in": "r2SCAN", "place": "the sixth atomic layer of Si", "sort": "in place of Si", "height_over_the_boundary_A": -7.5, "neighbours": "4 Si at 2.64 Å", "replaces_atom": 57, "counts_as_the_interface": false, "energy_eV": {"r2SCAN": -0.01}}, {"relaxed_in": "r2SCAN", "place": "the third atomic layer of Si", "sort": "in place of Si", "height_over_the_boundary_A": -3.4, "neighbours": "4 Si at 2.64 Å", "replaces_atom": 69, "counts_as_the_interface": true, "energy_eV": {"r2SCAN": 0.0, "HSE06": 0.0}, "band_offset_shift_eV": {"r2SCAN": null, "HSE06": null}}, {"relaxed_in": "r2SCAN", "place": "the first atomic layer of Si", "sort": "in place of Si", "height_over_the_boundary_A": -0.7, "neighbours": "2 Si at 2.63 Å and 2 Ge at 2.67 Å", "replaces_atom": 77, "counts_as_the_interface": true, "energy_eV": {"r2SCAN": 0.01, "HSE06": 0.01}, "band_offset_shift_eV": {"r2SCAN": null, "HSE06": null}}, {"relaxed_in": "r2SCAN", "place": "the first atomic layer of Ge", "sort": "in place of Ge", "height_over_the_boundary_A": 0.7, "neighbours": "2 Si at 2.63 Å and 2 Ge at 2.67 Å", "replaces_atom": 81, "counts_as_the_interface": true, "energy_eV": {"r2SCAN": 0.07}, "band_offset_shift_eV": {"r2SCAN": null}}, {"relaxed_in": "r2SCAN", "place": "the second atomic layer of Ge", "sort": "in place of Ge", "height_over_the_boundary_A": 2.2, "neighbours": "4 Ge at 2.66 to 2.67 Å", "replaces_atom": 85, "counts_as_the_interface": true, "energy_eV": {"r2SCAN": 0.02}, "band_offset_shift_eV": {"r2SCAN": null}}, {"relaxed_in": "r2SCAN", "place": "the interior of Ge", "sort": "in place of Ge", "height_over_the_boundary_A": 13.8, "neighbours": "4 Ge at 2.67 Å", "replaces_atom": 117, "counts_as_the_interface": false, "energy_eV": {"r2SCAN": 0.09, "HSE06": 0.07}}], "change_in_an_electrons_potential_energy": {"about": "In r²SCAN, with the dopant on that lowest site: the median over the other atoms in slices of 4 Å, against the deep atoms of Si.", "height_over_the_boundary_A": [-26, -22, -18, -14, -10, -6, -2, 2, 7, 10, 14, 18, 22, 25, 28], "eV": [0.01, 0.03, 0.04, 0.03, -0.01, -0.21, -0.27, -0.18, -0.13, -0.1, -0.08, -0.06, -0.04, -0.02, -0.01]}, "why_null": ["For r²SCAN's shift, HSE06's shift, the lower density's shift and a shift in sites: the doped cell has a partly filled band or bent bands, so that the shift depends on where it's read."], "structures": {"about": "Cartesian positions in Å, both relaxed in r²SCAN. The doped one has the lowest site at the interface, and began from PET-MAD's relaxed structure. Atoms count from 1.", "cell": [[7.6995, 0.0, 0.0], [0.0, 7.6995, 0.0], [0.0, 0.0, 56.3538]], "boundary_z": 27.24, "clean": ["Si -0.001 0.001 0.698", "Si -0.001 3.850 0.698", "Si 3.849 0.000 0.698", "Si 3.849 3.850 0.699", "Si 1.924 0.000 2.054", "Si 1.924 3.850 2.054", "Si 5.774 0.000 2.054", "Si 5.774 3.850 2.054", "Si 1.924 1.925 3.415", "Si 1.924 5.775 3.416", "Si 5.774 1.925 3.415", "Si 5.774 5.775 3.416", "Si -0.001 1.925 4.776", "Si -0.001 5.775 4.776", "Si 3.849 1.925 4.776", "Si 3.849 5.775 4.776", "Si -0.001 0.000 6.136", "Si -0.001 3.850 6.136", "Si 3.849 0.000 6.137", "Si 3.849 3.850 6.136", "Si 1.924 0.000 7.497", "Si 1.924 3.850 7.497", "Si 5.774 0.001 7.497", "Si 5.774 3.850 7.497", "Si 1.924 1.925 8.858", "Si 1.924 5.775 8.857", "Si 5.774 1.926 8.857", "Si 5.774 5.775 8.857", "Si -0.001 1.925 10.218", "Si -0.001 5.775 10.218", "Si 3.849 1.925 10.218", "Si 3.849 5.775 10.218", "Si -0.001 0.000 11.578", "Si -0.001 3.850 11.578", "Si 3.849 0.000 11.578", "Si 3.849 3.850 11.578", "Si 1.924 0.000 12.939", "Si 1.924 3.850 12.939", "Si 5.774 0.000 12.939", "Si 5.774 3.850 12.939", "Si 1.924 1.925 14.299", "Si 1.924 5.775 14.299", "Si 5.774 1.925 14.299", "Si 5.774 5.775 14.299", "Si -0.001 1.925 15.660", "Si -0.001 5.774 15.660", "Si 3.849 1.925 15.660", "Si 3.849 5.775 15.660", "Si -0.001 0.000 17.020", "Si -0.001 3.850 17.020", "Si 3.849 0.000 17.020", "Si 3.849 3.850 17.020", "Si 1.924 0.000 18.381", "Si 1.924 3.850 18.381", "Si 5.774 0.000 18.381", "Si 5.774 3.850 18.381", "Si 1.925 1.925 19.741", "Si 1.924 5.775 19.741", "Si 5.774 1.925 19.741", "Si 5.774 5.775 19.741", "Si 0.000 1.924 21.102", "Si -0.001 5.774 21.102", "Si 3.850 1.924 21.102", "Si 3.849 5.774 21.101", "Si -0.001 -0.001 22.462", "Si -0.001 3.849 22.462", "Si 3.849 -0.001 22.462", "Si 3.849 3.849 22.462", "Si 1.924 -0.001 23.822", "Si 1.924 3.849 23.823", "Si 5.773 0.000 23.822", "Si 5.774 3.849 23.823", "Si 1.924 1.924 25.184", "Si 1.925 5.774 25.184", "Si 5.774 1.924 25.184", "Si 5.774 5.774 25.184", "Si -0.001 1.924 26.540", "Si 0.000 5.774 26.540", "Si 3.849 1.924 26.540", "Si 3.849 5.774 26.540", "Ge -0.002 -0.001 27.943", "Ge -0.001 3.849 27.943", "Ge 3.848 -0.001 27.943", "Ge 3.849 3.849 27.943", "Ge 1.923 0.000 29.405", "Ge 1.924 3.849 29.405", "Ge 5.773 -0.001 29.405", "Ge 5.774 3.850 29.404", "Ge 1.925 1.925 30.861", "Ge 1.925 5.774 30.861", "Ge 5.775 1.925 30.861", "Ge 5.775 5.774 30.861", "Ge 0.000 1.925 32.319", "Ge 0.000 5.775 32.319", "Ge 3.850 1.925 32.318", "Ge 3.850 5.774 32.319", "Ge -0.001 0.000 33.777", "Ge -0.001 3.850 33.777", "Ge 3.849 0.000 33.776", "Ge 3.848 3.849 33.777", "Ge 1.924 0.001 35.235", "Ge 1.924 3.850 35.235", "Ge 5.774 0.000 35.235", "Ge 5.774 3.850 35.235", "Ge 1.925 1.925 36.694", "Ge 1.924 5.775 36.692", "Ge 5.775 1.925 36.693", "Ge 5.774 5.775 36.693", "Ge 0.000 1.924 38.151", "Ge -0.001 5.775 38.151", "Ge 3.850 1.926 38.151", "Ge 3.849 5.775 38.151", "Ge 0.000 0.000 39.610", "Ge -0.001 3.850 39.609", "Ge 3.849 0.001 39.609", "Ge 3.849 3.851 39.609", "Ge 1.925 0.001 41.067", "Ge 1.924 3.851 41.067", "Ge 5.774 0.000 41.067", "Ge 5.774 3.850 41.067", "Ge 1.924 1.926 42.525", "Ge 1.924 5.775 42.525", "Ge 5.774 1.925 42.525", "Ge 5.774 5.774 42.526", "Ge -0.001 1.926 43.983", "Ge -0.001 5.775 43.983", "Ge 3.849 1.925 43.983", "Ge 3.849 5.775 43.983", "Ge 0.000 0.001 45.441", "Ge 0.000 3.850 45.441", "Ge 3.850 0.000 45.441", "Ge 3.850 3.850 45.442", "Ge 1.925 0.000 46.899", "Ge 1.925 3.849 46.899", "Ge 5.775 0.001 46.899", "Ge 5.775 3.851 46.900", "Ge 1.924 1.925 48.357", "Ge 1.924 5.774 48.357", "Ge 5.773 1.926 48.357", "Ge 5.774 5.776 48.357", "Ge -0.001 1.925 49.815", "Ge 0.000 5.775 49.816", "Ge 3.849 1.925 49.816", "Ge 3.849 5.775 49.815", "Ge 0.000 0.001 51.274", "Ge 0.000 3.850 51.273", "Ge 3.850 0.000 51.273", "Ge 3.850 3.851 51.273", "Ge 1.925 0.001 52.732", "Ge 1.925 3.850 52.731", "Ge 5.775 0.000 52.731", "Ge 5.775 3.850 52.731", "Ge 1.924 1.926 54.187", "Ge 1.924 5.775 54.187", "Ge 5.774 1.925 54.187", "Ge 5.774 5.775 54.187", "Ge -0.001 1.925 55.649", "Ge -0.001 5.775 55.649", "Ge 3.849 1.925 55.649", "Ge 3.849 5.775 55.649"], "doped": ["Si 0.008 0.001 0.684", "Si 0.009 3.851 0.684", "Si 3.859 0.001 0.684", "Si 3.858 3.851 0.684", "Si 1.934 0.001 2.034", "Si 1.933 3.851 2.035", "Si 5.783 0.001 2.035", "Si 5.783 3.851 2.035", "Si 1.933 1.926 3.391", "Si 1.933 5.776 3.391", "Si 5.783 1.926 3.392", "Si 5.783 5.776 3.392", "Si 0.009 1.926 4.747", "Si 0.009 5.776 4.747", "Si 3.858 1.926 4.747", "Si 3.858 5.776 4.747", "Si 0.009 0.001 6.103", "Si 0.009 3.851 6.102", "Si 3.858 0.002 6.103", "Si 3.857 3.851 6.102", "Si 1.933 0.002 7.460", "Si 1.933 3.851 7.459", "Si 5.783 0.002 7.458", "Si 5.783 3.851 7.456", "Si 1.933 1.927 8.815", "Si 1.933 5.776 8.815", "Si 5.783 1.928 8.812", "Si 5.783 5.775 8.812", "Si 0.006 1.928 10.169", "Si 0.006 5.775 10.169", "Si 3.860 1.928 10.169", "Si 3.860 5.775 10.169", "Si 0.005 0.002 11.522", "Si 0.006 3.852 11.528", "Si 3.861 0.002 11.521", "Si 3.859 3.852 11.528", "Si 1.933 0.002 12.868", "Si 1.933 3.852 12.881", "Si 5.783 0.002 12.883", "Si 5.783 3.852 12.888", "Si 1.933 1.920 14.228", "Si 1.933 5.784 14.228", "Si 5.782 1.924 14.243", "Si 5.782 5.779 14.243", "Si 0.015 1.920 15.591", "Si 0.015 5.784 15.591", "Si 3.850 1.920 15.591", "Si 3.850 5.784 15.591", "Si 0.010 0.002 16.960", "Si 0.025 3.852 16.931", "Si 3.854 0.002 16.960", "Si 3.840 3.852 16.931", "Si 1.932 0.003 18.327", "Si 1.932 3.853 18.317", "Si 5.782 0.003 18.316", "Si 5.782 3.853 18.244", "Si 1.932 1.931 19.688", "Si 1.932 5.774 19.688", "Si 5.782 1.963 19.631", "Si 5.782 5.743 19.632", "Si -0.019 1.969 21.015", "Si -0.018 5.737 21.015", "Si 3.883 1.969 21.014", "Si 3.882 5.737 21.015", "Si -0.202 0.003 22.264", "Si -0.004 3.853 22.434", "Si 4.066 0.003 22.263", "Si 3.867 3.853 22.434", "Bi 1.932 0.005 23.814", "Si 1.931 3.853 23.789", "Si 5.782 0.003 23.832", "Si 5.781 3.853 23.810", "Si 1.932 2.141 25.362", "Si 1.932 5.567 25.360", "Si 5.782 1.940 25.188", "Si 5.782 5.767 25.188", "Si -0.034 1.956 26.604", "Si -0.034 5.749 26.604", "Si 3.898 1.957 26.604", "Si 3.898 5.749 26.604", "Ge 0.005 0.003 27.973", "Ge -0.036 3.853 28.036", "Ge 3.858 0.003 27.972", "Ge 3.901 3.853 28.037", "Ge 1.932 0.003 29.439", "Ge 1.932 3.852 29.446", "Ge 5.781 0.002 29.446", "Ge 5.782 3.853 29.536", "Ge 1.933 1.925 30.900", "Ge 1.933 5.779 30.900", "Ge 5.781 1.904 30.936", "Ge 5.783 5.801 30.937", "Ge 0.017 1.917 32.370", "Ge 0.018 5.787 32.371", "Ge 3.848 1.918 32.371", "Ge 3.848 5.786 32.371", "Ge 0.019 0.003 33.835", "Ge 0.010 3.852 33.816", "Ge 3.847 0.002 33.835", "Ge 3.855 3.852 33.816", "Ge 1.933 0.002 35.297", "Ge 1.933 3.851 35.275", "Ge 5.783 0.002 35.276", "Ge 5.783 3.852 35.270", "Ge 1.933 1.933 36.738", "Ge 1.933 5.770 36.738", "Ge 5.783 1.928 36.729", "Ge 5.783 5.775 36.729", "Ge 0.006 1.929 38.188", "Ge 0.006 5.773 38.188", "Ge 3.861 1.929 38.188", "Ge 3.860 5.773 38.188", "Ge 0.008 0.001 39.640", "Ge 0.006 3.851 39.645", "Ge 3.859 0.001 39.640", "Ge 3.860 3.851 39.645", "Ge 1.933 0.001 41.094", "Ge 1.933 3.851 41.096", "Ge 5.783 0.001 41.095", "Ge 5.783 3.851 41.101", "Ge 1.933 1.926 42.550", "Ge 1.933 5.776 42.550", "Ge 5.783 1.925 42.552", "Ge 5.783 5.777 42.552", "Ge 0.009 1.925 44.005", "Ge 0.009 5.776 44.005", "Ge 3.858 1.925 44.005", "Ge 3.858 5.777 44.005", "Ge 0.009 0.001 45.460", "Ge 0.009 3.851 45.459", "Ge 3.858 0.001 45.460", "Ge 3.858 3.851 45.459", "Ge 1.933 0.001 46.915", "Ge 1.933 3.851 46.914", "Ge 5.783 0.001 46.914", "Ge 5.783 3.851 46.913", "Ge 1.933 1.926 48.368", "Ge 1.933 5.775 48.368", "Ge 5.783 1.926 48.368", "Ge 5.783 5.776 48.368", "Ge 0.008 1.926 49.822", "Ge 0.008 5.776 49.822", "Ge 3.858 1.926 49.822", "Ge 3.858 5.776 49.822", "Ge 0.009 0.001 51.276", "Ge 0.008 3.851 51.276", "Ge 3.858 0.001 51.276", "Ge 3.858 3.851 51.276", "Ge 1.933 0.001 52.730", "Ge 1.933 3.851 52.730", "Ge 5.783 0.001 52.730", "Ge 5.783 3.851 52.730", "Ge 1.933 1.926 54.182", "Ge 1.933 5.776 54.182", "Ge 5.783 1.926 54.182", "Ge 5.783 5.776 54.182", "Ge 0.009 1.926 55.639", "Ge 0.009 5.776 55.639", "Ge 3.858 1.926 55.639", "Ge 3.858 5.776 55.639"]}, "run_times": ["r²SCAN relaxation in our DFT code, 21 runs (160 atoms): 106 to 391 s each on 16 vCPUs (AMD EPYC).", "search of the dopant's sites with the learned potential PET-MAD (160 atoms): 520 s on 16 vCPUs (AMD EPYC).", "r²SCAN single point in our DFT code, 19 runs (2 to 160 atoms): 4 to 289 s each on 16 vCPUs (AMD EPYC).", "r²SCAN single point in our DFT code, 12 runs (160 to 320 atoms): 180 to 675 s each on 32 vCPUs (AMD EPYC).", "HSE06 single point in our DFT code, 10 runs (160 atoms): 99 to 368 s each on 32 vCPUs (AMD EPYC).", "HSE06 single point in our DFT code, 2 runs (2 atoms): 7 to 8 s each on 16 vCPUs (AMD EPYC).", "r²SCAN relaxation in our DFT code, 4 runs (320 atoms): 99 to 301 s each on 32 vCPUs (AMD EPYC).", "r²SCAN band edges of a bulk crystal in our DFT code, 4 runs (2 atoms): 4 to 6 s each on 16 vCPUs (AMD EPYC).", "HSE06 band edges of a bulk crystal in our DFT code, 2 runs (2 atoms): 6 to 8 s each on 16 vCPUs (AMD EPYC)."]}